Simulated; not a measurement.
{"formula": "Ba3MgPt2O9", "space_group": "P-3m1", "property": "magnetic ordering temperature, exchange couplings and magnons", "method": {"name": "r²SCAN linear response, with a classical Monte Carlo", "program": "The DFT code and UppASD 6.0.2"}, "notes": ["These values belong to the calculated collinear order, which may well not be the real one, and another order would have others.", "The spins are turned slightly, with all the electrons free to relax, and the energy is mapped on E = −Σ J e·e over pairs of unit vectors, so a positive J favours parallel spins.", "The Curie–Weiss temperature is much rougher than an ordering temperature, and can have the wrong sign where couplings compete.", "A coupling's neighbours are the number of such pairs that an atom of its first site has, on average.", "An element's sites are numbered as they come in the structure.", "The values leave out spin–orbit coupling.", "The remaining notes are on the crystal's structure and ground state.", "Without a U, r²SCAN can turn an insulating oxide or halide with moments into a metal.", "r²SCAN can give a metal moments that are too large, or that the real one lacks, and can choose the wrong order."], "caution": "Some of these results are doubtful; see the notes after them.", "structure": {"cell": {"a": 5.725, "c": 7.015}, "sites": [["Ba", "1a", 0, 0, 0], ["Ba", "2d", "1/3", "2/3", 0.334], ["Mg", "1b", 0, 0, 0.5], ["Pt", "2d", "1/3", "2/3", 0.83], ["O", "3e", 0.5, 0, 0], ["O", "6i", 0.1719, 0.8281, 0.6722]], "relaxed_in": "r²SCAN", "starting_structure": "a calculated one from the Alexandria database"}, "values": {"curie_temperature_K": 220, "mean_field_temperature_K": 314, "curie_weiss_temperature_K": 314, "model_keeps_the_order": true, "magnon_bandwidth_meV": 333, "spin_wave_stiffness_meV_Å2": 529, "exchange_stiffness_pJ_per_m": 2.1, "mean_spins_with_what_they_induce_μB": {"Pt": 1.0}, "chief_couplings": [{"pair": "Pt–Pt", "distance_Å": 4.08, "neighbours": 3, "J_meV": 19.1}, {"pair": "Pt–Pt", "distance_Å": 5.69, "neighbours": 3, "J_meV": 6.1}, {"pair": "Pt–Pt", "distance_Å": 7.02, "neighbours": 3, "J_meV": 1.2}, {"pair": "Pt–Pt", "distance_Å": 7.02, "neighbours": 2, "J_meV": -0.5}, {"pair": "Pt–Pt", "distance_Å": 8.07, "neighbours": 3, "J_meV": 0.8}, {"pair": "Pt–Pt", "distance_Å": 9.06, "neighbours": 6, "J_meV": 0.49}, {"pair": "Pt–Pt", "distance_Å": 9.06, "neighbours": 12, "J_meV": 0.08}]}, "ground_state": {"method": "r²SCAN", "program": "dft", "energy_above_hull_meV_per_atom": 51, "magnetic_order": "ferromagnetic"}, "notes_on_the_results": {"notes": ["An oxide or a halide without a gap is often a false metal, whose couplings can be far from the real crystal's.", "In this calculation it is a metal. The moments on O1 (0.15 μB) and O2 (0.12 μB) count as induced, and not as spins. Induced moments are by Hirshfeld's partitioning.", "All of one atom's couplings add up to: Pt +81.2 meV. The model fades them out between 12 and 24 Å, and each sum is of the faded ones, though the chief couplings are given whole.", "In the model this order is stable against every small turn, so no spiral, canting or other order lies lower.", "Moments this small change their size as they turn, which the model leaves out, so the temperatures may be wrong by a factor of two or more.", "The magnons are from linear spin-wave theory without anisotropy. Their stiffness is the geometric mean of three principal values that run from 490 to 620 meV Å². The higher magnons would be broadened by the electrons' spin flips. The model holds these small moments at a fixed size, so its magnons may be far off.", "The response is on a k-mesh of 525 points, with a smearing of 0.1 eV.", "A metal's distant couplings converge slowly. In our test on 142 metals of up to 16 atoms, by the force theorem, a k-mesh 1.5 times as fine, with the couplings faded out by 36 Å, changed the mean-field temperature by a median 1%. It changed those stiffnesses and magnon speeds that we would give as values by a median 3%, and one in ten by over 14%, and it reversed the order's stability against small turns in 9 of the metals.", "The remaining notes are on the crystal's structure and ground state.", "The crystal lies 51 meV per atom above another structure of this formula, one built by analogy with a form of Ba₃MgIr₂O₉, in space group P6_3/mmc.", "The Pt ions lie on a symmetry axis and, by a rough count from the net moment, may have their d level partly filled. Uniform strains that split it led to no clearly lower state, but no run started from a Jahn–Teller distortion that alternates from ion to ion. So r²SCAN could have missed a gap that needs such a distortion, or an order of the orbitals or charges.", "The ground state's Fermi level lies about 0.3 eV below a gap of about 0.5 eV, with 2 holes between them for every 15 atoms.", "The moments vanish in a run with spin–orbit coupling, so the magnetic order that is given may exist only without it."]}, "run_times": {"this_property": ["r²SCAN single point (15 atoms, 100 k-points, spin-polarised, light settings): 15 s on 4 vCPUs (AMD EPYC).", "r²SCAN single point with exchange couplings (15 atoms, 525 k-points, spin-polarised): 3.9 min on 8 vCPUs (Intel Xeon).", "UppASD, classical Heisenberg Monte Carlo temperature scan with the model's ground state and spin waves (2 spins and 594 couplings per cell, supercells of some thousands of spins): 3.2 min on 2 vCPUs (AMD EPYC).", "Together these used 39 vCPU-minutes."]}}